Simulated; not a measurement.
{"material": "amorphous Si₉₂Ba₈ oxynitride with 66% N", "family": "silicate glasses and oxynitrides", "design": {"base": "Si", "second": "Ba", "second_percent": 8, "third": null, "third_percent": 0, "fourth": null, "fourth_percent": 0, "nitrogen": 66}, "nominal_atomic_percent": {"Ba": 3.27, "N": 38.99, "O": 20.09, "Si": 37.65}, "method": "One cell of this glass, which learned potentials quenched from the melt and DFT then relaxed. One cell's values scatter about the glass's. Springs kept the hot anions from pairing. So fast a quench leaves more disorder than a real glass has, and the composition may really crystallise or unmix. VASP then calculated the cells in r²SCAN+rVV10 at one k-point, without spin. A cell counts as relaxed if no force is over 0.15 eV/Å. A learned potential proposes how the ions follow a strain or a field, and directions in which it slides are pinned. That can leave one cell's modulus a fifth too high. The moduli are Voigt's averages, an upper bound. Neighbours are counted within 1.32 times the cation's usual distance to its three nearest anions, and their means are over the cations. The mean bond length averages each kind of bond's median. The formation energy is from the elements' crystals and molecules, whose runs had their own cutoff and k-meshes, with no correction. The electrons' responses are plain r²SCAN's. The spectrum is of independent electrons on a finer mesh, with the empty bands raised by HSE06's shift. Tauc's line is fitted where α is 30,000 to 200,000 per cm, and no gap is given where it ends well below the cells' lowest transitions. The index is at 633 nm, from ε∞ in a finite field, with that spectrum's dispersion.", "check_against_measurements": {"summary": "Against measurements on dense films and bulk glasses of oxides and oxynitrides, this method's mean error, and its root-mean-square error in a change, were: density 1% low and 5% (45 cases); Young's modulus 18% low and 21% (29 cases); index 1% high and 3% (34 cases); dielectric constant κ 3% low and 37% (76 cases); Tauc gap 13% low and 23% (31 cases, and 1 with no value). Over amorphous materials of all sorts, they were 1% high and 2% for 50 bond lengths, and 1% high and 13% for 53 coordination numbers. No formation energy or thermal conductivity was compared.", "properties": {"density": {"bar": "met", "least_change_taken_as_resolved": "12%"}, "Young's modulus": {"bar": "missed, with an error in a change of 21% (23% among films), against a bar of 11% and 64% for predicting no change", "least_change_taken_as_resolved": "26%"}, "refractive index": {"bar": "missed, with an error in a change of 4.1% among films, against a bar of 3.5% and 19% for predicting no change", "least_change_taken_as_resolved": "7%"}, "dielectric constant κ": {"bar": "missed, with an error in a change of 37% (45% among films), against a bar of 15% and 90% for predicting no change", "least_change_taken_as_resolved": "45%"}, "Tauc gap": {"bar": "missed, with an error in a change of 23%, against a bar of 9% and 39% for predicting no change", "least_change_taken_as_resolved": "26%"}, "mean bond length": {"bar": "missed, with an error in a change of 2.7% among films, against a bar of 2% and 22% for predicting no change", "least_change_taken_as_resolved": "4%"}, "mean coordination number": {"bar": "missed, with an error in a change of 13% (15% among films), against a bar of 10% and 69% for predicting no change", "least_change_taken_as_resolved": "17%"}}}, "atoms_in_the_cell": {"Ba": 3, "N": 38, "O": 20, "Si": 37}, "density_g_per_cm3": 2.991, "mean_coordination": 4.225, "mean_bond_length_angstrom": 1.861, "formation_energy_ev_per_atom": -1.653, "static_dielectric_constant": 7.75, "refractive_index": 1.823, "tauc_gap_ev": 5.014, "electronic_dielectric_constant": 3.244, "hse06_gap_between_levels_at_gamma_ev": 4.38, "failures": ["It gave no elastic constants. They came out unstable, which this method's noise can cause."], "structure_from_the_learned_potential": {"cubic_cell_side_angstrom": 10.877, "positions_angstrom": {"Ba": [[8.161, 3.486, 3.987], [9.02, 2.02, 10.874], [1.841, 4.222, 9.259]], "N": [[1.888, 4.67, 1.34], [7.622, 0.124, 1.918], [4.348, 3.15, 9.53], [8.037, 7.466, 3.972], [2.837, 9.196, 4.053], [10.02, 3.904, 1.887], [10.361, 2.293, 8.642], [4.757, 5.599, 1.67], [7.644, 5.423, 5.754], [9.703, 6.803, 1.602], [7.58, 5.541, 1.863], [8.189, 2.862, 6.804], [9.65, 10.397, 9.514], [0.862, 8.37, 2.808], [1.198, 2.859, 3.408], [1.206, 0.695, 4.659], [8.553, 8.534, 6.282], [5.132, 10.506, 1.76], [6.987, 0.339, 6.008], [3.9, 4.743, 7.312], [4.18, 0.387, 5.197], [8.801, 7.709, 9.612], [9.223, 10.622, 4.348], [3.254, 0.793, 10.699], [2.768, 2.637, 5.899], [0.479, 8.446, 10.816], [5.371, 2.27, 7.011], [2.634, 0.604, 2.559], [6.104, 1.657, 3.625], [6.706, 8.037, 1.93], [6.923, 9.584, 10.575], [10.491, 0.801, 2.105], [2.841, 6.759, 10.622], [0.375, 9.228, 5.661], [6.697, 6.572, 10.232], [10.087, 0.539, 6.824], [10.192, 6.659, 5.862], [5.163, 7.139, 4.242]], "O": [[5.761, 1.993, 0.771], [10.86, 8.298, 8.117], [1.788, 7.067, 5.098], [2.908, 9.166, 1.122], [5.315, 0.48, 9.475], [8.703, 5.4, 8.172], [6.574, 9.615, 4.352], [9.047, 4.946, 10.536], [10.699, 2.864, 5.762], [3.375, 0.54, 7.766], [7.475, 0.883, 8.51], [2.834, 9.272, 9.414], [0.376, 5.326, 3.714], [3.01, 6.868, 2.594], [1.518, 4.799, 6.034], [6.475, 4.335, 8.195], [3.661, 4.874, 4.385], [6.576, 9.06, 8.324], [1.219, 0.321, 8.933], [9.395, 9.207, 1.886]], "Si": [[10.65, 8.209, 1.511], [6.223, 6.195, 1.004], [8.221, 7.126, 2.352], [7.997, 9.932, 5.416], [6.128, 1.057, 2.092], [3.149, 4.384, 5.913], [10.243, 8.213, 6.625], [4.328, 6.019, 3.425], [7.154, 8.191, 9.654], [0.673, 5.89, 5.179], [5.837, 0.438, 4.725], [8.484, 6.841, 5.508], [1.32, 8.482, 4.521], [1.278, 2.477, 5.069], [2.534, 8.431, 2.561], [10.65, 10.778, 5.37], [9.822, 2.271, 7.052], [2.187, 8.246, 10.496], [6.402, 8.016, 3.751], [3.508, 10.806, 1.257], [2.861, 0.004, 4.182], [3.047, 5.815, 1.094], [8.347, 6.064, 9.596], [1.014, 1.259, 2.831], [6.622, 10.502, 9.15], [0.721, 4.243, 2.478], [4.965, 3.708, 8.06], [4.711, 1.766, 10.326], [10.146, 8.814, 9.531], [10.545, 0.552, 8.557], [6.622, 9.686, 1.312], [2.747, 0.018, 9.178], [3.908, 1.475, 6.537], [6.978, 1.639, 7.114], [9.228, 10.701, 2.59], [7.717, 4.555, 7.168], [9.228, 5.188, 1.261]]}}, "structure_relaxed_by_dft": {"cubic_cell_side_angstrom": 10.854, "positions_angstrom": {"Ba": [[8.196, 3.44, 3.975], [8.949, 2.003, 10.852], [1.825, 4.218, 9.237]], "N": [[1.876, 4.652, 1.315], [7.608, 0.123, 1.922], [4.334, 3.165, 9.521], [8.026, 7.445, 3.957], [2.837, 9.176, 4.05], [10.0, 3.872, 1.848], [10.333, 2.292, 8.64], [4.754, 5.582, 1.669], [7.615, 5.411, 5.716], [9.689, 6.777, 1.585], [7.568, 5.514, 1.843], [8.157, 2.872, 6.809], [9.633, 10.371, 9.51], [0.865, 8.342, 2.815], [1.172, 2.88, 3.416], [1.202, 0.71, 4.659], [8.554, 8.509, 6.269], [5.119, 10.481, 1.778], [6.975, 0.352, 6.008], [3.847, 4.755, 7.307], [4.185, 0.386, 5.19], [8.789, 7.694, 9.593], [9.211, 10.61, 4.349], [3.242, 0.788, 10.678], [2.772, 2.62, 5.905], [0.492, 8.418, 10.801], [5.349, 2.285, 7.012], [2.623, 0.606, 2.562], [6.098, 1.669, 3.629], [6.692, 8.01, 1.919], [6.898, 9.567, 10.556], [10.471, 0.812, 2.095], [2.874, 6.743, 10.597], [0.387, 9.211, 5.664], [6.679, 6.568, 10.206], [10.043, 0.534, 6.824], [10.176, 6.626, 5.854], [5.132, 7.158, 4.218]], "O": [[5.751, 1.991, 0.772], [0.008, 8.26, 8.11], [1.79, 7.031, 5.116], [2.912, 9.139, 1.121], [5.298, 0.493, 9.453], [8.676, 5.415, 8.127], [6.57, 9.591, 4.362], [9.019, 4.928, 10.488], [10.645, 2.86, 5.761], [3.375, 0.522, 7.749], [7.466, 0.896, 8.51], [2.838, 9.242, 9.385], [0.333, 5.358, 3.65], [2.995, 6.835, 2.588], [1.506, 4.699, 5.888], [6.435, 4.379, 8.166], [3.701, 4.838, 4.363], [6.572, 9.049, 8.294], [1.218, 0.322, 8.91], [9.375, 9.178, 1.893]], "Si": [[10.636, 8.179, 1.518], [6.212, 6.179, 0.996], [8.213, 7.109, 2.336], [7.993, 9.927, 5.431], [6.112, 1.059, 2.103], [3.165, 4.356, 5.882], [10.238, 8.184, 6.617], [4.335, 6.007, 3.407], [7.14, 8.179, 9.629], [0.66, 5.865, 5.129], [5.834, 0.436, 4.721], [8.466, 6.825, 5.494], [1.334, 8.456, 4.533], [1.273, 2.528, 5.081], [2.533, 8.409, 2.565], [10.631, 10.761, 5.372], [9.781, 2.268, 7.054], [2.199, 8.219, 10.47], [6.399, 8.004, 3.741], [3.497, 10.789, 1.265], [2.858, 0.007, 4.185], [3.048, 5.789, 1.089], [8.317, 6.055, 9.562], [1.008, 1.272, 2.848], [6.605, 10.488, 9.136], [0.709, 4.237, 2.451], [4.933, 3.731, 8.049], [4.69, 1.776, 10.312], [10.134, 8.79, 9.519], [10.523, 0.555, 8.555], [6.609, 9.666, 1.315], [2.745, 0.012, 9.161], [3.907, 1.463, 6.532], [6.951, 1.65, 7.117], [9.216, 10.68, 2.588], [7.681, 4.56, 7.138], [9.206, 5.167, 1.238]]}}, "run_times": ["melt and quench on the learned potential PET-MAD-S 1.6 (with VASP's single points, to correct its pressure), 6 runs (98 to 102 atoms): 5,511 to 6,148 s each on 4 vCPUs (AMD EPYC).", "r²SCAN+rVV10 relaxation in VASP, 6 runs (98 to 102 atoms): 179 to 630 s each on 16 vCPUs (AMD EPYC, Intel Xeon).", "r²SCAN response to a field in VASP, 4 runs (98 to 102 atoms): 808 to 1,533 s each on 16 vCPUs (AMD EPYC, Intel Xeon).", "r²SCAN+rVV10 force constants in VASP, 4 runs (98 to 102 atoms): 393 to 874 s each on 16 vCPUs (AMD EPYC).", "r²SCAN+rVV10 elastic constants in VASP, with no result: 654 s on 16 vCPUs (Intel Xeon).", "HSE06 levels in VASP, 4 runs (98 to 102 atoms): 95 to 146 s each on 16 vCPUs (AMD EPYC, Intel Xeon).", "r²SCAN optical spectrum in VASP, 4 runs (98 to 102 atoms): 429 to 741 s each on 16 vCPUs (AMD EPYC, Intel Xeon).", "r²SCAN+rVV10 elastic constants in VASP, 5 runs (98 to 102 atoms): 693 to 1,028 s each on 16 vCPUs (AMD EPYC, Intel Xeon)."]}